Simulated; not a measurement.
{"formula": "Ta4FePt", "space_group": "P4/mcc", "property": "plasma frequency and Fermi velocity", "method": {"name": "r²SCAN", "program": "The DFT code and BoltzTraP2 26.3.1", "known_error": "In our tests on 28 metals, its plasma frequencies missed the measured ones by 13% in the median and were mostly too high, most of all in the magnets Fe and FeSn, at 1.7 and 2.6 times the measured."}, "notes": ["BoltzTraP2 interpolated the bands from 270 irreducible k-points. The sums over the Fermi surface are at 300 K, without spin–orbit coupling. The plasma frequency is Drude's, unscreened. All electrons are taken to have one mean free path λ, which isn't calculated. Correlations that make electrons heavier are left out.", "These are the figures of the magnetic order that is given, and can change much with that order.", "The remaining notes are on the crystal's structure and ground state.", "r²SCAN puts the magnetic metals Cr, Fe and Co too low in energy beside many of their compounds, so one that has been made can seem unstable, most of all where that element is among its competing phases.", "r²SCAN can give a metal moments that are too large, or that the real one lacks, and can choose the wrong order."], "values": {"plasma_frequency_eV": 2.87, "rms_fermi_velocity_1e5_m_per_s": 2.51, "resistivity_times_mean_free_path_1e-16_ohm_m2": 16.5, "lowest_plasma_frequency_eV": 2.67, "highest_plasma_frequency_eV": 3.24, "resistivity_times_mean_free_path_along_best_axis_1e-16_ohm_m2": 13.3, "resistivity_times_mean_free_path_along_worst_axis_1e-16_ohm_m2": 18.7, "spin_polarisation_of_current_percent": 23}, "structure": {"cell": {"a": 6.263, "c": 5.082}, "sites": [["Ta", "8m", 0.1486, 0.3315, 0], ["Fe", "2a", 0, 0, 0.25], ["Pt", "2c", 0.5, 0.5, 0.25]], "relaxed_in": "r²SCAN", "starting_structure": "a calculated one from the Alexandria database"}, "ground_state": {"method": "r²SCAN", "program": "dft", "energy_above_hull_meV_per_atom": 95, "magnetic_order": "ferromagnetic"}, "notes_on_the_results": {"notes": ["The plasma frequency is 2.67 eV in the ab plane and 3.24 along c, with a root mean square of 2.87.", "The resistivity times λ is 18.7 × 10⁻¹⁶ Ω m² in the ab plane and 13.3 along c, with a harmonic mean of 16.5.", "The mean plasma frequency is 2.25 eV for the majority spin and 1.78 eV for the minority spin, which add in squares. In these sums the two spins have 0.44 and 0.39 states per eV and atom, with root-mean-square velocities of 2.70 and 2.27 × 10⁵ m/s. With one relaxation time, the current's spin polarisation is 23%, in favour of the majority spin."]}, "run_times": {"this_property": ["r²SCAN single point with band energies, 5 runs (12 atoms, 432 k-points, spin-polarised): from 23 s (bands at 115 k-points) to 42 s (bands at 320 k-points) on 16 vCPUs, summing to 2.9 min.", "BoltzTraP2, band interpolation and Boltzmann transport, 3 runs (12 atoms, 18 bands): from 5 s (48 irreducible k-points) to 7 s (270 irreducible k-points) on 4 vCPUs (AMD EPYC), summing to 17 s.", "Together these used 48 vCPU-minutes."]}}